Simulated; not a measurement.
{"formula": "Co3V2O8", "space_group": "Cmc2_1", "property": "lattice thermal conductivity", "of": {"temperature_K": 600}, "method": {"name": "the phonons' Boltzmann equation with three-phonon, four-phonon and isotope scattering but none by spins, and wave-like tunnelling between branches, on forces from r²SCAN+U", "program": "The DFT code, phono3py 4.13 and FourPhonon 1.3, with our own scripts for the force constants", "known_error": "In our test of r²SCAN near 300 K on 7 crystals with such strongly damped phonons, it was typically a factor of 1.4 from the measured value, and mostly too low. None of those was a metal or a magnet, or held hydrogen."}, "notes": ["Those differ slightly, which adds to the error of any difference between the runs, and can by itself fail a check.", "The conductivity is a mean over directions, for the perfect lattice as it is at 0 K, whether or not that survives to this temperature.", "The force constants were fitted to the forces in 70 randomly displaced supercells, with Born charges found by perturbation theory with PBEsol+U, on the crystal as relaxed in that, with a U of 3.32 eV on Co and 2.4 eV on V.", "The forces are those of the ferromagnetic state that was calculated, at 0 K. Heat that the spins carry is left out, and so is their scattering of phonons. That scattering would lower the lattice's part, above all where the spins are disordered. In our test at 300 K, MnF₂, MnO and MnTe, and NiO and Fe₂O₃ with a U, came out at 0.7 to 1.4 times their measured conductivities, but Cr₂O₃ at 3.4 times.", "The strongest bonds set the cubic forces' share, which says little of a loosely held atom.", "The carriers' medians are weighted by the heat that each mode carries, and that of the free path needn't be the product of the other two. These medians follow whichever modes still carry the heat, so more scattering can raise them.", "Branches are counted from the lowest at each wavevector.", "The phonons' mesh has 210 wavevectors, and a listed mode's share of the heat is that of all its equivalent wavevectors together. The modes nearest Γ also stand for the longer waves that the mesh misses, so their shares, and those of the lowest frequencies, depend on the mesh.", "Tunnelling between branches is in the conductivity, and is left out of the shares of the heat and of the medians.", "The grains' walls are taken to scatter every phonon. The values by axis within one grain have the bulk crystal's tunnelling.", "An element's sites are numbered in the order in which the structure lists them.", "The heat capacity and the diffusivity too are the vibrations' alone.", "Wavevectors q are in the reciprocal axes of the conventional cell.", "The remaining notes are on the crystal's structure and ground state.", "The crystal's structure is within 0.1 Å of space group Cmce.", "In our tests on oxides, the gap in r²SCAN with a U missed measured ones by 0.5 eV on average, and was about as often too wide as too narrow.", "r²SCAN+U can choose the wrong magnetic order, or give one to a crystal that really has none.", "With a U, an order of the d orbitals can distort a crystal far more than it really does."], "caution": "Some of these results are doubtful; see the notes after them.", "structure": {"cell": {"a": 6.023, "b": 11.518, "c": 8.294}, "sites": [["Co", "4a", 0, 0.2482, 0], ["Co", "8b", 0.2496, 0.3834, 0.2484], ["V", "4a", 0, 0.1273, 0.3815], ["V", "4a", 0, 0.3725, 0.6189], ["O", "4a", 0, 0.0003, 0.7745], ["O", "4a", 0, 0.2484, 0.247], ["O", "4a", 0, 0.2502, 0.7521], ["O", "4a", 0, 0.4983, 0.7294], ["O", "8b", 0.23, 0.3687, 0.4995], ["O", "8b", 0.2305, 0.1333, 0.5004]], "relaxed_in": "r²SCAN+U (U = 2.3 eV on Co and 1 eV on V)", "starting_structure": "a measured one from the Crystallography Open Database"}, "values": {"conductivity_W_per_m_K": 3.5, "conductivity_by_axis_W_per_m_K": {"a": 3.5, "b": 3.1, "c": 3.9}, "isotopically_pure_conductivity_W_per_m_K": 3.5, "conductivity_in_100_nm_grains_W_per_m_K": 2.8, "conductivity_by_axis_within_one_100_nm_grain_W_per_m_K": {"a": 2.9, "b": 2.5, "c": 3.0}, "frequency_below_which_heat_is_carried_in_100_nm_grains_cm-1": {"50%": 75, "90%": 187}, "percent_of_heat_by_the_lowest_three_branches_in_100_nm_grains": 72, "lattice_thermal_diffusivity_mm2_per_s": 1.0, "isochoric_heat_capacity_MJ_per_m3_K": 3.43, "heat_carriers": {"median_free_path_nm": 21, "median_speed_km_per_s": 3.3, "median_lifetime_ps": 5.5, "percent_of_heat_capacity_that_carries_half_the_heat": 0.49}, "frequency_below_which_heat_is_carried_cm-1": {"50%": 67, "90%": 154}, "percent_of_heat_by_frequency_cm-1": {"0 to 50": 28, "50 to 100": 51, "100 to 150": 11, "150 to 200": 4, "200 to 250": 1, "250 to 300": 1, "over 300": 4}, "percent_of_heat_by_branch": {"1": 28, "2": 29, "3": 22, "4": 5, "5": 3, "6": 0, "7 to 78": 13}, "modes_that_carry_the_most_heat": [{"branch": 2, "at": "q = (0, 0, 1/5)", "equivalent_wavevectors": 2, "frequency_cm-1": 30, "speed_km_per_s": 3.7, "lifetime_ps": 36, "percent_of_heat": 4.0}, {"branch": 1, "at": "q = (0, 0, 1/5)", "equivalent_wavevectors": 2, "frequency_cm-1": 26, "speed_km_per_s": 3.3, "lifetime_ps": 43, "percent_of_heat": 3.9}, {"branch": 1, "at": "q = (0, 1/3, 0)", "equivalent_wavevectors": 2, "frequency_cm-1": 32, "speed_km_per_s": 3.3, "lifetime_ps": 33, "percent_of_heat": 3.8}, {"branch": 3, "at": "q = (1/7, 0, 1/5)", "equivalent_wavevectors": 4, "frequency_cm-1": 75, "speed_km_per_s": 6.3, "lifetime_ps": 6.2, "percent_of_heat": 3.6}, {"branch": 1, "at": "q = (1/7, 1/3, 0)", "equivalent_wavevectors": 4, "frequency_cm-1": 43, "speed_km_per_s": 3.4, "lifetime_ps": 17, "percent_of_heat": 3.3}, {"branch": 2, "at": "q = (1/7, 0, 0)", "equivalent_wavevectors": 2, "frequency_cm-1": 29, "speed_km_per_s": 3.7, "lifetime_ps": 29, "percent_of_heat": 3.3}, {"branch": 3, "at": "q = (0, 0, 1/5)", "equivalent_wavevectors": 2, "frequency_cm-1": 53, "speed_km_per_s": 6.5, "lifetime_ps": 9.4, "percent_of_heat": 3.2}, {"branch": 3, "at": "q = (0, 1/3, 1/5)", "equivalent_wavevectors": 4, "frequency_cm-1": 81, "speed_km_per_s": 5.8, "lifetime_ps": 5.5, "percent_of_heat": 3.0}], "heat_capacity_weighted_anharmonic_linewidth_percent_of_frequency": 4.6, "cubic_forces_at_classical_thermal_displacements_percent_of_harmonic": 23, "four_phonon_percent_of_heat_carrying_phonons_scattering": 8, "tunnelling_percent_of_conductivity": 20}, "ground_state": {"method": "r²SCAN+U", "program": "dft", "energy_above_hull_meV_per_atom": 0, "magnetic_order": "ferromagnetic"}, "notes_on_the_results": {"notes": ["The conductivity would be 7% higher without four-phonon scattering, and unchanged in the relaxation-time approximation.", "Our own correction for the longest sound waves, which phono3py's mesh samples poorly, gives 15% of the conductivity.", "Tunnelling isn't calculated again for the mean values without four-phonon scattering, with one isotope of each element and in grains, but is held at 0.69 W/(m K).", "By the fitted force constants, the lowest optical mode at Γ is 115 cm⁻¹, moving the atoms mostly along b, with 57% of its kinetic energy on Co (56% on Co2), 23% on V (13% on V1 and 10% on V2) and 21% on O; and the lowest mode of the waves that double the cell, at q = (0, 0, 1/2), is 66 cm⁻¹, moving the atoms mostly along b, with 50% of its kinetic energy on Co (31% on Co2 and 18% on Co1), 28% on O and 22% on V (11% on V2 and 11% on V1).", "At 600 K its phonons are strongly damped. Heat then also shifts their frequencies, which is left out, and can change the value by a third or more.", "A separate calculation of its harmonic spectrum, by frozen waves, found no imaginary mode at its own wavevectors.", "The remaining notes are on the crystal's structure and ground state.", "The crystal's relaxation began in space group Cmce with 26 atoms in the primitive cell, and didn't keep that symmetry."]}, "run_times": {"this_property": ["Drawing of randomly displaced supercells: 4 s on 4 vCPUs (AMD EPYC).", "r²SCAN+U single point, 68 runs (spin-polarised): from 37 s (78 atoms, 4 k-points) to 18 min (130 atoms, 6 k-points) on 16 vCPUs, summing to 4.0 h.", "r²SCAN+U single point, with its SCF unconverged, 5 runs (spin-polarised): from 9.2 min (104 atoms, 4 k-points) to 43 min (130 atoms, 2×2×2 k-mesh) on 16 vCPUs (AMD EPYC), summing to 1.7 h.", "r²SCAN+U single point, 5 runs (spin-polarised): from 33 min (104 atoms, 4 k-points) to 3.2 h (130 atoms, 2×2×2 k-mesh) on 32 vCPUs, summing to 6.0 h.", "r²SCAN+U single point (104 atoms, 4 k-points, spin-polarised): 8.9 min on 16 vCPUs (AMD EPYC).", "PBEsol+U single point, 2 runs (26 atoms, 45 k-points, spin-polarised): 43 to 54 s each on 4 vCPUs (AMD EPYC).", "PBEsol+U search for the lowest filling of the orbitals (26 atoms, 12 k-points, spin-polarised, light settings): 7.8 min on 4 vCPUs (AMD EPYC).", "PBEsol+U relaxation, 2 runs (26 atoms, spin-polarised): 34 s (45 k-points, 7 steps) and 45 s (160 k-points, 2 steps) on 16 vCPUs (AMD EPYC).", "PBEsol+U single point with band energies, 2 runs (26 atoms, 160 k-points, spin-polarised): 31 s (bands at 14 k-points) and 59 s (bands at 46 k-points) on 16 vCPUs (AMD EPYC).", "PBEsol+U DFPT permittivity and Born charges with their ground state (26 atoms, 72 k-points, 288-point k-mesh for the field's response in a reduced basis, spin-polarised): 13 min on 16 vCPUs (AMD EPYC).", "phono3py and FourPhonon, phonon Boltzmann transport with three-phonon scattering and randomly sampled four-phonon processes, after a fit of force constants to given forces (26 atoms, 210 three-phonon q-points): 5.4 min on 16 vCPUs (Intel Xeon).", "Together these used 293 vCPU-hours."]}}